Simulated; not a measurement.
{"formula": "MnFeF4", "space_group": "P2_1/c", "property": "band gap and magnetic moments under pressure", "method": {"name": "r²SCAN+U (U = 1.7 eV on Mn and 2.5 eV on Fe), from cells of slightly less and more volume with the shape and atoms relaxed, at 0 K", "program": "dft", "known_error": "In our tests of r²SCAN on nine mostly stiff crystals without moments, the gap's dE/d ln V was on average 1.0 eV from the measured one and its dE/dP 7 meV per GPa, though a soft crystal's error per GPa can be many times that, and those tests say nothing of a magnet's slopes."}, "notes": ["The remaining notes are on the crystal's structure and ground state.", "In our tests on five chlorides and bromides, the gap in r²SCAN with a U was up to 1.5 eV too narrow. We have tested no fluoride, whose gap may be several eV too narrow.", "r²SCAN+U can choose the wrong magnetic order, or give one to a crystal that really has none."], "caution": "Some of these results are doubtful; see the notes after them.", "values": {"gap_slope_with_pressure_meV_per_GPa": 9.4, "gap_slope_with_log_volume_eV": -0.93, "least_direct_gap_slope_with_log_volume_eV": -1.17, "log_moment_slope_with_log_volume": 0.06, "hydrostatic_bulk_modulus_GPa": 99.1}, "structure": {"cell": {"a": 5.828, "b": 4.805, "c": 5.832, "beta": 110.69}, "sites": [["Mn", "2a", 0, 0, 0], ["Fe", "2d", 0.5, 0, 0.5], ["F", "4e", 0.1529, 0.1883, 0.3489], ["F", "4e", 0.3533, 0.7039, 0.6501]], "relaxed_in": "r²SCAN+U (U = 1.7 eV on Mn and 2.5 eV on Fe)", "starting_structure": "a guess, made by putting other elements into another crystal's structure, and relaxing or resizing it with learned potentials"}, "ground_state": {"method": "r²SCAN+U", "program": "dft", "energy_above_hull_meV_per_atom": 2, "band_gap_eV": 2.88, "magnetic_order": "antiferromagnetic"}, "notes_on_the_results": {"notes": ["With 2% less and more volume (steps of 0.02 in ln V), and the shape and atoms relaxed, in the same magnetic order, the pressure changes by +2.06 and −1.90 GPa, which is a bulk modulus of 99.1 GPa. Each 1% of volume changes a by 0.36%, b by 0.37% and c by 0.36%, and the angles too.", "The r²SCAN+U gap changes by +19 meV when squeezed and by −18 meV when stretched, so dE/d ln V is −0.93 eV and dE/dP is 9.4 meV per GPa.", "The least direct gap changes by +24 meV when squeezed and by −23 meV when stretched, so its dE/d ln V is −1.17 eV and its dE/dP is 11.8 meV per GPa.", "The integral of the spin density's size, which is 1.46 μB per atom, changes by −0.12% when squeezed and by +0.12% when stretched, so d ln m/d ln V is 0.06.", "A slope of under 1 eV in the volume is within the method's error, so even its sign is unsure."]}, "run_times": {"this_property": ["r²SCAN+U relaxation in a fixed cell, 9 runs (12 atoms, 240 k-points, spin-polarised): from 43 s (3 steps) to 1.8 min (4 steps) on 16 vCPUs (Intel Xeon), summing to 12 min.", "r²SCAN+U single point with band energies, 3 runs (12 atoms, 240 k-points, bands at 115 k-points, spin-polarised): 30 to 32 s each on 16 vCPUs (Intel Xeon), summing to 93 s.", "Together these used 3.7 vCPU-hours."]}}